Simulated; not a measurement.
{"formula": "Y2Ti4Al3C3", "space_group": "C2/c", "property": "Bader charges", "method": {"name": "r²SCAN, with Bader's analysis of the density", "program": "our DFT code", "known_error": "In our tests on over 100 crystals, our DFT code's and VASP's mean charges of an element differed by 0.01 e in the median, and by about 0.3 e at most, in perchlorates, where our DFT code's match a calculation with all the electrons."}, "notes": ["A Bader charge is not an oxidation state: in a salt it's usually smaller, and in an alloy it also counts how the atoms share the space.", "Our own script averages the atoms' charges, and gives any maximum of the density on a bond between two like atoms of a non-metal or metalloid to those atoms.", "Electrons between the atoms, as in an electride, count as an atom's unless the density has a maximum there."], "structure": {"cell": {"a": 9.614, "b": 5.56, "c": 14.356, "beta": 103.1}, "sites": [["Y", "8f", 0.0424, 0.0815, 0.8848], ["Ti", "8f", 0.1085, 0.4072, 0.0762], ["Ti", "8f", 0.2291, 0.4207, 0.4238], ["Al", "4e", 0, 0.4234, 0.25], ["Al", "8f", 0.2466, 0.162, 0.2502], ["C", "4c", 0.25, 0.25, 0], ["C", "8f", 0.0885, 0.2654, 0.5001]], "relaxed_in": "r²SCAN", "starting_structure": "a calculated one from the Open Quantum Materials Database"}, "values": {"mean_charges_e": {"Y": 1.67, "Ti": 1.45, "Al": -0.99, "C": -2.06}, "mean_basin_volumes_Å3": {"Y": 15.1, "Ti": 10.3, "Al": 23.8, "C": 14.7}}, "ground_state": {"method": "r²SCAN", "program": "our DFT code", "energy_above_hull_meV_per_atom": 16, "magnetic_order": "none"}, "run_times": {"this_property": ["Our DFT code, r²SCAN single point with Bader charges (24 atoms, 243 k-points): 29 s on 16 vCPUs (AMD EPYC)."]}}